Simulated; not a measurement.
{"formula": "Mg14CoVO16", "space_group": "P4/mmm", "property": "relaxed structure and formation energy", "method": {"name": "r²SCAN+U (U = 2.3 eV on Co and 1 eV on V)", "program": "dft", "known_error": "On oxides and halides with a U in our tests, it missed measured formation enthalpies by 0.03 eV per atom and volumes by 1% on average. Its competing phases and elements may have used any of our builds. Put on one zero, their energies agreed within 0.13 meV per atom in nine of ten, but about one magnetic run in fifty ended in another state."}, "notes": ["A learned potential took the relaxation's first steps, and DFT finished it. No distortion of lower symmetry was looked for, except any that an order of spins or orbitals brings, so the crystal may be unstable against one.", "The hull is built from a list of measured and predicted phases of these elements, in the same method. Most of those were relaxed by a learned potential and then loosely by DFT, which in a few left the potential's cell as it was.", "The energies of the metals with a U, and of O₂, F₂ and Cl₂, each have a shift that is fitted to measured formation enthalpies.", "A label such as Mg1 counts that element's sites, in the structure's order.", "The formation energy is relative to hcp Mg, Co's fitted energy, V's fitted energy and O₂'s fitted energy.", "Our list of phases has no other structure of this formula, so none was compared.", "The relaxed crystal is itself among the listed phases, one from the Materials Project.", "In our tests on oxides, the gap in r²SCAN with a U missed measured ones by 0.5 eV on average, and was about as often too wide as too narrow.", "r²SCAN+U can choose the wrong magnetic order, or give one to a crystal that really has none."], "caution": "Some of these results are doubtful; see the notes after them.", "values": {"formation_energy_eV_per_atom": -2.873, "energy_above_hull_meV_per_atom": 35, "band_gap_eV": 1.32, "density_g_per_cm3": 3.91, "volume_Å3_per_atom": 9.38, "magnetic_order": "antiferromagnetic", "kind_of_order_is_decided_in_this_method": true, "net_moment_μB_per_formula_unit": 0.0, "dimensions_of_bonding": 3, "is_polar": false, "nearest_neighbours_Å": {"Mg–O": 2.07, "Co–O": 2.11, "V–O": 2.11}, "neighbours": {"Mg1, Mg2, Mg3 and Mg4": "6 O at 2.07 to 2.12 Å [MgO₆ octahedron]", "Co": "6 O (2 at 2.11 and 4 at 2.13 Å) [CoO₆ octahedron]", "V": "6 O (2 at 2.11 and 4 at 2.15 Å) [VO₆ octahedron]", "O1": "4 Mg at 2.11 Å and 2 Co at 2.11 Å", "O2": "2 V at 2.11 Å and 4 Mg at 2.12 Å", "O3 and O4": "6 Mg at 2.10 to 2.11 Å", "O5": "5 Mg (1 at 2.09, 2 at 2.10 and 2 at 2.11 Å) and 1 Co at 2.13 Å", "O6": "5 Mg (1 at 2.07 and 4 at 2.11 Å) and 1 V at 2.15 Å"}, "shortest_distances_of_other_pairs_Å": {"Mg–Co": 2.97, "Mg–Mg": 2.98, "Mg–V": 2.99}, "lowest_mixture_of_other_formulas": [{"formula": "MgO", "space_group": "Fm-3m", "share_of_atoms": 0.875, "formation_energy_eV_per_atom": -3.047, "structure_is_from": "the Materials Project"}, {"formula": "CoV2O4", "space_group": "C2/m", "share_of_atoms": 0.109, "formation_energy_eV_per_atom": -2.209, "structure_is_from": "the Materials Project"}, {"formula": "Co", "share_of_atoms": 0.016}], "energy_above_that_mixture_meV_per_atom": 35}, "structure": {"cell": {"a": 8.435, "c": 4.219}, "sites": [["Mg", "2e", 0, 0.5, 0.5], ["Mg", "4k", 0.2494, 0.2494, 0.5], ["Mg", "4l", 0.2498, 0, 0], ["Mg", "4n", 0.249, 0.5, 0], ["Co", "1b", 0, 0, 0.5], ["V", "1d", 0.5, 0.5, 0.5], ["O", "1a", 0, 0, 0], ["O", "1c", 0.5, 0.5, 0], ["O", "2f", 0, 0.5, 0], ["O", "4j", 0.2499, 0.2499, 0], ["O", "4m", 0.2525, 0, 0.5], ["O", "4o", 0.2453, 0.5, 0.5]], "relaxed_in": "r²SCAN+U (U = 2.3 eV on Co and 1 eV on V)", "before_relaxation": {"source": "a calculated one from the Materials Project", "space_group": "P4/mmm", "cell": {"a": 8.563, "c": 4.242}, "sites": [["Mg", "2e", 0, 0.5, 0.5], ["Mg", "4k", 0.2474, 0.2474, 0.5], ["Mg", "4l", 0.2488, 0, 0], ["Mg", "4n", 0.247, 0.5, 0], ["Co", "1b", 0, 0, 0.5], ["V", "1d", 0.5, 0.5, 0.5], ["O", "1a", 0, 0, 0], ["O", "1c", 0.5, 0.5, 0], ["O", "2f", 0, 0.5, 0], ["O", "4j", 0.25, 0.25, 0], ["O", "4m", 0.2572, 0, 0.5], ["O", "4o", 0.2488, 0.5, 0.5]]}}, "notes_on_the_results": {"notes": ["Through its 6 O, each Mg shares edges with 10 to 12 Mg, 0 to 2 Co and 0 to 2 V, and corners with 2 to 6 Mg (Mg–O–Mg 178 to 180°), 0 to 2 Co and 0 to 2 V. Through its 6 O, Co shares edges with 12 Mg, and corners with 4 Mg and 2 Co (Co–O–Co 180°). Through its 6 O, V shares edges with 12 Mg, and corners with 4 Mg and 2 V (V–O–V 180°).", "The lowest calculated mixture of competing phases rests on the fitted energy of Co, with which that metal's compounds are usually off by 0.1 eV for each of its atoms, and seldom by over 0.3. Alloys and other metal-rich compounds of Co are left out in r²SCAN+U, and one of them might lower the mixture.", "Occupations of the d shells' natural orbitals, out of 1 for each spin, with U = 2.3 eV on Co and 1 eV on V: Co, majority 1.00 × 4, 0.99 and minority 0.99 × 2, 0.14, 0.13, 0.05; V, majority 0.99 × 3, 0.16 × 2 and minority 0.14, 0.13, 0.06 × 2, 0.05.", "The electrons with a U may settle in several states, and this is the lowest that a search found in this cell. The orbitals with a U have less symmetry than the starting structure, and the atoms were free to follow.", "Whether the band gap is direct is left open, since the calculated cell, of 64 atoms, is nearly 32 copies of a smaller one, whose bands it folds together."]}, "run_times": {"relaxation_and_ground_state": ["The learned potential PET-OMat, first guess at the structure, which DFT may not use (32 atoms): 12 s on 4 vCPUs (AMD EPYC).", "r²SCAN+U single point, 3 runs (32 atoms, 32 k-points, spin-polarised): 45 to 67 s each on 4 vCPUs, summing to 2.9 min.", "r²SCAN+U search for the lowest filling of the orbitals, 2 runs (spin-polarised, light settings): 53 s (64 atoms, 4 k-points) and 4.2 min (32 atoms, 8 k-points) on 4 vCPUs (Intel Xeon).", "r²SCAN+U single point, 3 runs (32 atoms, 32 k-points, spin-polarised): 32 to 40 s each on 4 vCPUs, summing to 1.8 min.", "r²SCAN+U single point, 13 runs: from 9 s (32 atoms, 64 k-points, light settings) to 46 s (128 atoms, 16 k-points, spin-polarised, light settings) on 16 vCPUs (AMD EPYC), summing to 4.8 min.", "r²SCAN+U relaxation, 4 runs (spin-polarised): from 23 s (32 atoms, 135 k-points, 2 steps) to 91 s (64 atoms, 96 k-points, 4 steps) on 16 vCPUs (AMD EPYC), summing to 2.9 min.", "r²SCAN+U single point with band energies, 2 runs (64 atoms, 96 k-points, spin-polarised): 87 s (bands at 37 k-points) and 94 s (bands at 47 k-points) on 16 vCPUs (AMD EPYC).", "Together these used 3.5 vCPU-hours."]}}